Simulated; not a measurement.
{"series": "Al(MeCp)I2* (MeCp is methylcyclopentadienyl, C6H7), on the clean faces of conductors", "what_changes": "the face", "about": "These values are gathered from the members' own records, and the series may have further members that aren't given here. A pair of members is compared in the methods that have both. The methods disagree on it if two put it in opposite orders, each by more than any stated margin, and it's otherwise too close to tell if one is within that margin. Signs are counted likewise. A percentage is null where the mean size is within the margin. Agreement between methods doesn't show that they're right.", "quantities": [{"quantity": "the energy of Al(MeCp)I2(g) → Al(MeCp)I2*, in eV", "methods_and_checks": ["Plane-wave PAW DFT. rev-vdW-DF2 made the structures and vibrations, from starts that learned potentials proposed, and r²SCAN+rVV10, optB88-vdW and RPBE are single points on those structures. optB88-vdW is close kin to rev-vdW-DF2, so their agreement shows little, and RPBE has no dispersion, so it binds large fragments too weakly. A star marks what is adsorbed. Each fragment is alone in its cell on a clean face, where a film that grows is crowded and rough. Energies are electronic, with no zero-point energy unless they say so. Against 9 binding energies of H, O and small molecules on Ru, Rh and Ir, derived from measurements, the mean absolute error was 0.33 eV (29% of the mean size) in rev-vdW-DF2, 0.49 (43%) in r²SCAN+rVV10, 0.33 (29%) in optB88-vdW and 0.29 (25%) in RPBE. In rev-vdW-DF2, all of them were too strong. RPBE's error is mostly that of NH₃ and two alkanes, which it binds too weakly or not at all. In rev-vdW-DF2, 7 differences between them of over 0.2 eV (0.61 on average) were 25% off, and 100% had the right sign. So rev-vdW-DF2 missed our pass mark (0.2 eV and 25%, with differences under 50% off and 85% right in sign). Trends between faces are barely tested. No measured case had a halogen, a precursor or a large ligand, or was on Mo or a compound. In all 26 whole reactions that were checked against tabulated enthalpies (of metal halides, carbonyls and RuO₄), all four methods put the way from the gaseous precursor to the film too far uphill, by a mean 1.6 to 1.9 eV a molecule (47% to 57% of the mean size). Their spread doesn't show this error, and how it's shared among the steps is unknown."], "members": [{"member": "Al₃Sc(111)", "rev-vdW-DF2": -2.48, "r²SCAN+rVV10": -2.4, "optB88-vdW": -2.58, "RPBE": -0.81}, {"member": "D0₂₃-ZrAl₃(110)", "note": "In DFT 1 of its 5 starts didn't stay whole, and the lowest of those became Al(MeCp)I* + I*, so this minimum may be a high and short-lived one, whose energy is no guide to how strongly the face binds it.", "rev-vdW-DF2": -2.51, "r²SCAN+rVV10": -2.45, "optB88-vdW": -2.51, "RPBE": -1.0}], "agreement": {"margin": 0.05, "all methods but RPBE": {"on_each_member's_sign": {"agree": 2, "disagree": 0}, "on_each_pair's_order": {"agree": 0, "disagree": 0, "too_close_to_tell": 1}}, "all methods": {"on_each_member's_sign": {"agree": 2, "disagree": 0}, "on_each_pair's_order": {"agree": 0, "disagree": 1}}, "r²SCAN+rVV10 against rev-vdW-DF2": {"on_each_member's_sign": {"agree": 2, "disagree": 0}, "on_each_pair's_order": {"agree": 0, "disagree": 0, "too_close_to_tell": 1}, "mean_difference": 0.07, "mean_absolute_difference_as_percent_of_the_mean_size": 2.8, "mean_absolute_difference_in_changes_between_members_as_percent_of_their_mean_size": null}, "optB88-vdW against rev-vdW-DF2": {"on_each_member's_sign": {"agree": 2, "disagree": 0}, "on_each_pair's_order": {"agree": 0, "disagree": 0, "too_close_to_tell": 1}, "mean_difference": -0.05, "mean_absolute_difference_as_percent_of_the_mean_size": 2.0, "mean_absolute_difference_in_changes_between_members_as_percent_of_their_mean_size": null}, "RPBE against rev-vdW-DF2": {"on_each_member's_sign": {"agree": 2, "disagree": 0}, "on_each_pair's_order": {"agree": 0, "disagree": 0, "too_close_to_tell": 1}, "mean_difference": 1.59, "mean_absolute_difference_as_percent_of_the_mean_size": 63.7, "mean_absolute_difference_in_changes_between_members_as_percent_of_their_mean_size": null}}}]}